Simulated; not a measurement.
{"formula": "Rb4CePa3O12", "space_group": "Im-3m", "property": "magnetic ground state among collinear orders", "method": {"name": "r²SCAN", "program": "dft", "known_error": "On compounds of Ce, Yb and the actinides in our tests, it told rightly whether a magnet has a net moment or is an antiferromagnet in 29 of 41, and gave moments to 30 of 43 that have no magnetic order. Its competing phases and elements may have used any of our builds. Put on one zero, their energies agreed within 0.13 meV per atom in nine of ten, but about one magnetic run in fifty ended in another state."}, "notes": ["The values leave out spin–orbit coupling.", "Few compounds of Pa have been made, so a missing competing phase is likelier than usual.", "r²SCAN leaves the 4f electron of trivalent Ce at the Fermi level, which can make an insulator a metal. A partly filled 4f shell has several states in r²SCAN, and a calculation can end in one that is up to 0.1 eV per atom above the lowest."], "caution": "Some of these results are doubtful; see the notes after them.", "structure": {"cell": {"a": 8.773}, "sites": [["Rb", "8c", 0.25, 0.25, 0.25], ["Ce", "2a", 0, 0, 0], ["Pa", "6b", 0, 0.5, 0.5], ["O", "12d", 0.25, 0, 0.5], ["O", "12e", 0.2572, 0, 0]], "relaxed_in": "r²SCAN", "starting_structure": "a calculated one from the Alexandria database"}, "values": {"magnetic_order": "none", "kind_of_order_is_decided_in_this_method": true, "net_moment_μB_per_formula_unit": 0.0}, "ground_state": {"method": "r²SCAN", "program": "dft", "energy_above_hull_meV_per_atom": 40}, "notes_on_the_results": {"notes": ["No moments survive from a start with parallel spins.", "The ground state's Fermi level lies about 0.2 eV below a gap of about 2.1 eV, with 1 hole between them for every 20 atoms. A functional without exact exchange, or a high symmetry, can spread out a carrier that the real crystal traps.", "Spin–orbit coupling takes the ground state's density of states at the Fermi level from 0.39 to 0.21 per eV per atom."]}}